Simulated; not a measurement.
{"formula": "V5Rh6Ga", "space_group": "Immm", "property": "relaxed structure and formation energy", "method": {"name": "r²SCAN", "program": "dft", "known_error": "On magnetic metals in our tests, it missed measured formation enthalpies by 0.08 eV per atom and volumes by 2% on average. Its competing phases and elements may have used any of our builds. Put on one zero, their energies agreed within 0.13 meV per atom in nine of ten, but about one magnetic run in fifty ended in another state."}, "notes": ["A learned potential took the relaxation's first steps, and DFT finished it. No distortion of lower symmetry was looked for, except any that an order of spins or orbitals brings, so the crystal may be unstable against one.", "The hull is built from a list of measured and predicted phases of these elements, in the same method. Most of those were relaxed by a learned potential and then loosely by DFT, which in a few left the potential's cell as it was.", "In our tests the cohesive energies of 22 transition metals missed by 0.4 eV per atom on average, and a compound carries its elements' errors in proportion.", "The states at the Fermi level are averaged over about 0.1 eV.", "A label such as V1 counts that element's sites, in the structure's order.", "The formation energy is relative to bcc V, fcc Rh and α-Ga.", "Our list of phases has no other structure of this formula, so none was compared.", "r²SCAN can give a metal moments that are too large, or that the real one lacks, and can choose the wrong order."], "caution": "Some of these results are doubtful; see the notes after them.", "values": {"formation_energy_eV_per_atom": -0.504, "energy_above_hull_meV_per_atom": 0, "cohesive_energy_eV_per_atom": 5.41, "band_gap_eV": 0.0, "states_at_fermi_level_per_eV_per_atom": 0.42, "unenhanced_sommerfeld_coefficient_mJ_per_K2_per_mol_of_atoms": 0.99, "density_g_per_cm3": 9.62, "volume_Å3_per_atom": 13.54, "magnetic_order": "antiferromagnetic", "kind_of_order_is_decided_in_this_method": false, "net_moment_μB_per_formula_unit": 0.0, "dimensions_of_bonding": 3, "is_polar": false, "nearest_neighbours_Å": {"V–Rh": 2.5, "Rh–Ga": 2.54, "V–V": 2.63}, "neighbours": {"V1": "4 V at 2.63 Å and 8 Rh (4 at 2.71 and 4 at 2.77 Å) [cuboctahedron]", "V2": "8 Rh (2 at 2.50, 4 at 2.58 and 2 at 2.69 Å), 2 V at 2.79 Å and 2 Ga at 2.97 Å [cuboctahedron]", "V3": "8 Rh (2 at 2.57, 2 at 2.70 and 4 at 2.74 Å) and 4 V (2 at 2.63 and 2 at 2.79 Å) [cuboctahedron]", "Rh1": "2 Ga at 2.54 Å, 6 V (2 at 2.57, 2 at 2.69 and 2 at 2.77 Å) and 5 Rh (4 at 2.81 and 1 at 3.13 Å)", "Rh2": "7 V at 2.50 to 2.74 Å, 1 Ga at 2.56 Å and 4 Rh (2 at 2.76 and 2 at 2.81 Å) [cuboctahedron]", "Ga": "8 Rh (4 at 2.54 and 4 at 2.56 Å) and 4 V at 2.97 Å [distorted cuboctahedron]"}, "shortest_distances_of_other_pairs_Å": {"Ga–Ga": 3.99}, "lowest_mixture_of_other_formulas": [{"formula": "VRh", "space_group": "Cmmm", "share_of_atoms": 0.667, "formation_energy_eV_per_atom": -0.442, "structure_is_from": "the Materials Project"}, {"formula": "Rh2VGa", "space_group": "I4/mmm", "share_of_atoms": 0.333, "formation_energy_eV_per_atom": -0.622, "structure_is_from": "OQMD"}], "energy_above_that_mixture_meV_per_atom": -2}, "structure": {"cell": {"a": 3.993, "b": 6.957, "c": 11.701}, "sites": [["V", "2a", 0, 0, 0], ["V", "4i", 0, 0, 0.3124], ["V", "4j", 0.5, 0, 0.146], ["Rh", "4h", 0, 0.2247, 0.5], ["Rh", "8l", 0, 0.2669, 0.1692], ["Ga", "2d", 0.5, 0, 0.5]], "relaxed_in": "r²SCAN", "before_relaxation": {"source": "a calculated one from the Alexandria database", "space_group": "Immm", "cell": {"a": 3.971, "b": 7.062, "c": 11.797}, "sites": [["V", "2a", 0, 0, 0], ["V", "4i", 0, 0, 0.3131], ["V", "4j", 0.5, 0, 0.1459], ["Rh", "4h", 0, 0.2276, 0.5], ["Rh", "8l", 0, 0.2627, 0.1686], ["Ga", "2d", 0.5, 0, 0.5]]}}, "notes_on_the_results": {"notes": ["The relaxed crystal is itself among the listed phases, one from Alexandria.", "The magnetic order is undecided, since the lowest states are too close to rank with confidence."]}, "run_times": {"relaxation_and_ground_state": ["The learned potential PET-OMat, first guess at the structure, which DFT may not use (12 atoms): 10 s on 4 vCPUs (AMD EPYC).", "r²SCAN single point (12 atoms, 72 k-points, spin-polarised): 3.6 min on 4 vCPUs (Intel Xeon).", "r²SCAN single point, 2 runs (24 atoms, 180 k-points, spin-polarised, light settings): 2.0 to 2.1 min each on 16 vCPUs (AMD EPYC).", "r²SCAN relaxation, 5 runs (spin-polarised): from 19 s (12 atoms, 540 k-points, 4 steps) to 1.8 min (24 atoms, 288 k-points, 5 steps) on 16 vCPUs (AMD EPYC), summing to 5.0 min.", "r²SCAN single point (12 atoms, 300 k-points, light settings): 11 s on 4 vCPUs (Intel Xeon).", "r²SCAN single point, 30 runs (spin-polarised): from 8 s (12 atoms, 300 k-points, light settings) to 86 s (24 atoms, 180 k-points, light settings) on 16 vCPUs, summing to 15 min.", "r²SCAN relaxation (24 atoms, 135 k-points, spin-polarised, 6 steps): 7.2 min on 16 vCPUs (AMD EPYC).", "r²SCAN single point with band energies (24 atoms, 320 k-points, bands at 232 k-points, spin-polarised): 2.0 min on 16 vCPUs (AMD EPYC).", "Together these used 9.1 vCPU-hours."]}}